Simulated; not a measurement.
{"molecule": "CoI(CO)2", "what": "The cross section and rate for the ionisation of dicarbonyliodocobalt by electrons, with its polarisability, in the gas", "formula": "C2CoIO2", "ligands": {"CO": "carbonyl"}, "about": "Each species is calculated as one molecule in vacuum, in its lowest form found. Molecules are chosen to fill series, and some have never been made.", "series": ["The ions of MI(CO)2, in the gas", "The ions of Co(CO)2X, in the gas", "The ions of CoI(CO)ₙ, in the gas"], "method": {"structure": "The lowest form found of the neutral, a triplet, from starts that the learned potential OrbMol-v2 proposed. It was relaxed in ωB97X-D3(BJ), in PySCF.", "cross_section": "The binary-encounter-Bethe (BEB) model of Kim and Rudd (Phys. Rev. A 50, 3954), a formula with no fitted constant, on the binding and kinetic energies of Hartree–Fock orbitals from PySCF 2.15.1. Those are in def2-TZVP. The level with the largest share (85%) of the orbital that ωB97X-D3(BJ)'s ion lacks is moved to ωB97M-V's vertical ionisation energy, as is any that lies above that, and the others keep Hartree–Fock's energies, which are often too deep. The rates depend strongly on those levels, so they're rougher than the peak. It's the total over all the ions that a collision gives, but leaves out excitation followed by autoionisation. Orbitals of like energies are listed together. Atoms beyond Ne have that basis uncontracted, and SBKJC core potentials, after Huo and Kim (Chem. Phys. Lett. 319, 576). Ionisation from those cores is left out.", "on_G₀W₀'s_levels": "The same sum, on ωB97X-D3(BJ)'s orbitals in that basis, with their binding energies from PySCF's G₀W₀ (density-fitted, by analytic continuation), and with no level moved. Each estimates a band of the photoelectron spectrum, without spin–orbit coupling, though beyond about 20 eV a real band often breaks up into satellites. Levels that DFT puts deeper than 40 eV only keep DFT's energies, and are marked so. A level's make-up is Löwdin's, in the free atoms' orbitals. Each spin has levels of its own, which only roughly stand for the ion's multiplets.", "dipole_and_polarisability": "ωB97M-V without its VV10 term, in PySCF, with all electrons in x2c-TZVPPall and diffuse functions. The polarisability is the electronic part alone, from the dipole in small static fields."}, "checks_against_measurements": ["On 1 measured peak cross section of a transition metal's compound, BEB on Hartree–Fock's levels is off by 0.30 Å² (2.0%), but that is too few to judge. BEB on G₀W₀'s levels is off by 9.7%.", "The rates, and the cross sections away from the peak, aren't checked.", "On 23 measured first photoelectron bands of transition metals' compounds (mostly closed shells), G₀W₀ is off by a mean of 0.25 eV (2.6%) and at most 0.7 eV, which passes the limit of 5% that was set beforehand. Their deeper levels aren't checked.", "On 16 measured polarisabilities (of hydrides, halides, three metallocenes and OsO4), ωB97M-V is off by a mean of 0.31 Å³ (3.6%), which passes the limit of 6% that was set beforehand, as do its trends. It had no case like this one, so this counts as unchecked."], "doubts": ["Some of these results are doubtful; see the notes after them."], "vertical_ionisation_energy_eV": {"ωB97M-V": 8.62, "PBE0-D3(BJ)": 8.72, "r²SCAN-D4": 8.74, "B2GP-PLYP-D3(BJ)": 8.71, "CCSD(T)": 8.67}, "Hartree–Fock_orbitals_[binding_eV,kinetic_eV,electrons]": [[8.1, 74.7, 1, "moved to the ionisation energy"], [9.4, 15.3, 1], [9.4, 18.4, 2, "moved to the ionisation energy"], [9.5, 13.1, 1], [10.5, 20.3, 1], [10.9, 21.0, 1], [14.3, 193.4, 2], [15.1, 109.0, 1], [17.1, 127.6, 1], [17.1, 177.8, 2], [17.7, 120.8, 1], [17.8, 52.0, 2], [18.3, 87.5, 2], [18.4, 55.6, 2], [18.9, 153.3, 1], [19.0, 55.0, 2], [19.4, 47.0, 1], [19.9, 115.7, 1], [20.8, 148.4, 1], [22.8, 68.2, 2], [22.8, 82.6, 1], [23.0, 36.4, 1], [23.3, 21.1, 1], [23.3, 40.7, 1], [42.1, 78.4, 4], [77.5, 113.5, 3], [86.4, 116.0, 3], [121.3, 60.0, 1], [128.9, 60.8, 1], [310.2, 436.1, 4], [563.1, 794.4, 4]], "BEB_cross_section_Å²": {"10 eV": 0.561, "12 eV": 1.83, "15 eV": 3.59, "20 eV": 5.92, "30 eV": 9.52, "50 eV": 12.4, "70 eV": 13.0, "100 eV": 12.7, "200 eV": 10.5, "500 eV": 6.47, "1000 eV": 4.04}, "its_peak": {"eV": 74, "Å²": 13.0}, "BEB_rate_coefficient_for_Maxwellian_electrons_m³_per_s": {"kT = 2 eV": {"value": 8.1e-16, "with_the_methods'_highest_and_lowest_ionisation_energies": [7.7e-16, 8.1e-16]}, "kT = 3 eV": {"value": 5e-15, "with_the_methods'_highest_and_lowest_ionisation_energies": [4.8e-15, 5e-15]}, "kT = 5 eV": {"value": 2.5e-14, "with_the_methods'_highest_and_lowest_ionisation_energies": [2.4e-14, 2.5e-14]}, "kT = 10 eV": {"value": 1e-13, "with_the_methods'_highest_and_lowest_ionisation_energies": [1e-13, 1e-13]}}, "on_G₀W₀'s_levels": {"G₀W₀_levels_[binding_eV,kinetic_eV,electrons,make-up]": [[8.6, 40.1, 2, "86% I 5p"], [8.9, 24.8, 1, "93% I 5p"], [8.9, 77.7, 1, "46% I 5p, 30% Co 3d"], [9.0, 16.4, 1, "94% I 5p"], [9.4, 190.2, 1, "92% Co 3d"], [9.6, 42.4, 1, "71% I 5p"], [9.7, 161.7, 1, "81% Co 3d"], [10.3, 102.1, 1, "50% Co 3d, 40% I 5p"], [10.7, 147.7, 1, "56% Co 3d"], [10.9, 196.7, 2, "93% Co 3d"], [11.2, 169.3, 1, "78% Co 3d"], [11.5, 192.5, 1, "88% Co 3d"], [15.8, 56.2, 1, "40% C 2s, 29% C 2p"], [16.2, 88.5, 1, "30% Co 3d, 25% C 2s"], [17.2, 55.0, 7, "58% O 2p, 28% C 2p"], [17.3, 55.2, 3, "60% O 2p, 30% C 2p"], [20.0, 12.4, 2, "90% I 5s"], [20.2, 69.4, 4, "51% O 2p, 21% C 2s"], [36.3, 79.6, 4, "57% O 2s"], [67.9, 113.6, 3, "99% Co 3p", "DFT's"], [70.9, 114.9, 3, "99% Co 3p", "DFT's"], [106.0, 59.9, 1, "98% Co 3s", "DFT's"], [108.9, 60.3, 1, "98% Co 3s", "DFT's"], [284.0, 435.4, 4, "99% C 1s", "DFT's"], [526.6, 793.7, 4, "100% O 1s", "DFT's"]], "BEB_cross_section_Å²": {"10 eV": 0.558, "12 eV": 1.76, "15 eV": 3.46, "20 eV": 5.99, "30 eV": 10.2, "50 eV": 13.7, "70 eV": 14.6, "100 eV": 14.5, "200 eV": 12.2, "500 eV": 7.67, "1000 eV": 4.8}, "its_peak": {"eV": 82, "Å²": 14.7}, "BEB_rate_coefficient_for_Maxwellian_electrons_m³_per_s": {"kT = 2 eV": 7.9e-16, "kT = 3 eV": 4.9e-15, "kT = 5 eV": 2.5e-14, "kT = 10 eV": 1.1e-13}, "agreement": "Its first level, at 8.59 eV, is within 1% of ωB97M-V's vertical ionisation energy. Its peak is 13% above that on Hartree–Fock's levels, and its rate at kT = 3 eV is 2% below theirs."}, "in_ωB97M-V": {"dipole_moment_D": 4.48, "mean_polarisability_Å³": 14.4}, "atoms_in_ωB97X-D3(BJ)_Å": "Co 0.000 0.000 0.000; I -0.712 0.913 -2.159; C -1.004 -0.164 1.606; O -1.630 -0.244 2.541; C 1.698 -0.703 0.486; O 2.719 -1.112 0.738", "notes_on_the_results": {"doubts": ["In ωB97M-V, CoI(CO)2⁺ at the neutral's structure is a mixture of spins (⟨S²⟩ is 1.49, against 0.75 for a pure doublet), and no energy is corrected for that.", "The run of CoI(CO)2⁺ at the neutral's structure with spin–orbit coupling didn't converge in its own spin, so its values lack that shift."]}, "run_times": ["ωB97X-D3(BJ) relaxations of a neutral species, with its vibrations, and its single points in four functionals and with spin–orbit coupling, and its ions at that structure, its Hartree–Fock orbitals and its dipole in small fields, in PySCF (6 atoms): 1,725 s on 8 vCPUs (AMD EPYC).", "ωB97X-D3(BJ) single points of a neutral and its cation, with the neutral's Hartree–Fock orbitals and G0W0 levels, in PySCF (6 atoms): 161 s on 4 vCPUs (AMD EPYC)."]}